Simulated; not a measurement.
{"property": "formation energy and charge levels of a defect in a 2D semiconductor or insulator", "host": "monolayer WS₂ (2H)", "formula": "WS2", "defect": "the atoms of NH₃ on a site of S", "symbol": "NH₃_S", "series": ["Groups on a site of S, in monolayer WS₂, with what is put in changing", "Monolayers with NH₃ on the site of an anion, with the host changing"], "method": "Plane-wave PAW DFT in our DFT code, on a free-standing monolayer that repeats only in its plane, with no symmetry and no vibrations. r²SCAN+rVV10 made 94 rough relaxations in a cell of 48 sites at one k-point, from different sites, remade bonds, random moves and net spins, and from the lowest neutral shapes among 120 relaxations in the learned potential PET-MAD and in another. r²SCAN+rVV10 relaxed the lowest few at each charge in the main cell of 108 sites at Γ, and HSE06, which has no dispersion here, relaxed the lowest few of those, and each charge's shape at the next. r²SCAN+rVV10 also tried HSE06's lowest. rev-vdW-DF2 relaxed only r²SCAN+rVV10's lowest, or failing that HSE06's. Each of these three functionals has its own lattice, which is held. Forces were brought under 0.025 eV/Å. The charges from −2 to +2 were tried. The screened hybrid is a single point on HSE06's structure. It is r²SCAN with a share of exact exchange that follows the sheet's calculated screening, from 7% at short range to 100% at long range. Spin–orbit coupling is only in the values that name it, which are single points with any moment along the normal. Each listed charge's lowest state in the main cell was tested by our DFT code's search for lower electronic states. A charged cell is corrected to a lone defect by our own form of the dielectric-slab correction (after Komsa and others, Phys. Rev. X 4, 031044), with r²SCAN+rVV10's static polarisabilities and the far atoms' potentials.", "lab_check_and_known_error": "This kind missed its lab check for levels, sites and ionisation energies, and passed it for the type of doping. The levels were measured by tunnelling in Mo and W dichalcogenides on substrates, while these sheets are free, and are themselves uncertain by 0.1 to 0.35 eV. With spin–orbit shifts added, HSE06's one-electron levels missed 21 measured depths by 0.30 eV on average (14% of the gap, against a mark of 10%), mostly by being shallower, and ordered 87% of clearly different pairs rightly. Its charge transition levels missed 12 by 0.29 eV (15%), the screened hybrid's by 0.27 (14%), and both ordered only 55% rightly. HSE06 had the measured type of doping in 24 of 26 cases, and the site, shape or spin in 10 of 14, some of them measured on thicker crystals, and two hosts' ionisation energies missed by 3% on average. Before doubtful measurements were set aside those were 25 of 29, 10 of 15 and, for three hosts, 6%. No formation energy was checked against a measurement. In r²SCAN+rVV10, and mostly in Mo and W dichalcogenides, a cell about twice as large moved formation energies and levels by 0.02 eV on average (under 1% of the mean energy or gap), though a shallow carrier's can move by 0.2. In that functional VASP repeated 49 formation energies to 0.02 eV on average (0.7% of their mean size), and 99 levels to under 0.01 eV (0.3% of the gap). In 59 cases from across this kind, a search with three times the starts found an HSE06 state that was over 0.1 eV lower (4% of a typical gap) at 10 of 195 charges, by up to 0.85 eV, though at none in a Mo or W dichalcogenide.", "definitions": "A defect counts as named while its guests stay near their sites and no other atom leaves its own by most of a bond. Other defects of the same atoms, such as swaps, weren't searched in full. Charge transition levels are thermodynamic, between the lowest shapes and spins found at each charge, and include the weakly screened energy of charging a sheet in vacuum. Of the band gaps, only the screened hybrid's and G₀W₀'s have that energy too, so a level just beyond another method's edge (a negative depth) can be inside a free sheet's gap. The screened hybrid's depths can be a few tenths of an eV too large, as its gap is mostly wider than G₀W₀'s and lacks spin–orbit coupling. A substrate or a dielectric would narrow the gap, and make donors and acceptors shallower. A carrier spreads over the cell if its mean weight on the outer half of the atoms is over 60% of that on all. A charge that is only such a carrier isn't counted, and a method that doesn't hold a charge has no value for its levels. A defect that is positive at mid-gap acts as a donor, and one that is negative as an acceptor, while a neutral one may still be a deep trap. There two charges are given where a level lies within 0.1 eV, and a neutral defect's spread carrier counts as given up. The screening length is 2π times the in-plane polarisability. One-electron levels are Kohn–Sham eigenvalues above that method's valence band, aligned by the far atoms with no charge correction. They're among the ten bands on either side of the last filled one, less those that spread over the cell. Without spin or spin–orbit coupling each holds two electrons. HSE06's solid reservoirs have r²SCAN+rVV10's cells, which are scaled to its own minimum unless they hold layers, chains or molecules. In a limit that is rich in one of the host's elements, the monolayer sets the other's, and no further compound is considered. A method in which the monolayer is unstable against its elements has no such limits. Heights count from the bent sheet, and nearest atoms are in Å from the defect's middle, with z along the normal. Moments are Hirshfeld's. A small v is a vacancy.", "notes": ["In HSE06 and r²SCAN+rVV10 neutral NH₃_S is metastable, since the same atoms are lower as another defect, which is described at the end. No barrier between them was calculated, and no other neutral value is of that form.", "In r²SCAN+rVV10 the level to the charge -2 lies well inside the conduction band, and isn't listed."], "host_values": {"lattice_constants_Å": {"HSE06": [3.159], "r²SCAN+rVV10": [3.17], "rev-vdW-DF2": [3.173]}, "bonds_in_HSE06_Å": {"W–S": [2.4]}, "band_gap_eV": {"HSE06": 2.36, "screened hybrid": 2.93, "r²SCAN+rVV10": 1.97, "rev-vdW-DF2": 1.86, "r²SCAN+rVV10 with spin–orbit coupling": 1.71, "G₀W₀ from r²SCAN, on HSE06's structure": 2.7}, "valence_band_from_the_vacuum_eV": {"HSE06": -6.11, "screened hybrid": -6.43, "r²SCAN+rVV10": -5.95, "rev-vdW-DF2": -5.93, "r²SCAN+rVV10 with spin–orbit coupling": -5.72}, "static_screening_length_in_r²SCAN+rVV10_Å": 37.7, "formation_energy_eV_per_formula_unit": {"HSE06": -2.74, "r²SCAN+rVV10": -2.55, "rev-vdW-DF2": -2.49}}, "formation_energy_when_neutral_eV": {"caution": "Some of these results are doubtful; see the notes after them.", "from N₂ gas, H₂ gas and α-S": {"HSE06": 2.25, "r²SCAN+rVV10": 2.05, "rev-vdW-DF2": 2.08}, "on the two limits": "They are lower bounds, since a guest's own compounds with the host's elements may form first, which can raise them by several eV.", "W-rich, with N from N₂ gas and H from H₂ gas": {"HSE06": 0.88, "r²SCAN+rVV10": 0.77, "rev-vdW-DF2": 0.83}, "S-rich, with N from N₂ gas and H from H₂ gas": {"HSE06": 2.25, "r²SCAN+rVV10": 2.05, "rev-vdW-DF2": 2.08}, "notes_on_the_results": {"caution": ["At the charge 0 the same atoms were 2.1 eV lower as another defect, in HSE06, which isn't counted."]}}, "charge_with_the_Fermi_level_at_mid_gap": {"HSE06": "0", "screened hybrid": "0", "r²SCAN+rVV10": "0", "rev-vdW-DF2": "0"}, "charges_stable_within_the_gap": {"HSE06": [1, 0, -1], "screened hybrid": [1, 0, -1]}, "charge_transition_levels": [{"transition": "(+2/+1)", "from_the_vacuum_eV": {"HSE06": -6.59, "screened hybrid": -6.58, "r²SCAN+rVV10": -6.57, "rev-vdW-DF2": -6.59, "r²SCAN+rVV10 with spin–orbit coupling": -6.57}, "above_the_valence_band_eV": {"HSE06": -0.48, "screened hybrid": -0.15, "r²SCAN+rVV10": -0.62, "rev-vdW-DF2": -0.66, "r²SCAN+rVV10 with spin–orbit coupling": -0.84}, "below_the_conduction_band_eV": {"HSE06": 2.84, "screened hybrid": 3.08, "r²SCAN+rVV10": 2.59, "rev-vdW-DF2": 2.52, "r²SCAN+rVV10 with spin–orbit coupling": 2.56}}, {"transition": "(+1/0)", "caution": "Some of these results are doubtful; see the notes after them.", "from_the_vacuum_eV": {"HSE06": -5.77, "screened hybrid": -5.76, "r²SCAN+rVV10": -5.73, "rev-vdW-DF2": -5.92, "r²SCAN+rVV10 with spin–orbit coupling": -5.75}, "above_the_valence_band_eV": {"HSE06": 0.34, "screened hybrid": 0.67, "r²SCAN+rVV10": 0.22, "rev-vdW-DF2": 0.01, "r²SCAN+rVV10 with spin–orbit coupling": -0.03}, "below_the_conduction_band_eV": {"HSE06": 2.02, "screened hybrid": 2.25, "r²SCAN+rVV10": 1.75, "rev-vdW-DF2": 1.85, "r²SCAN+rVV10 with spin–orbit coupling": 1.74}, "notes_on_the_results": {"caution": ["In HSE06 at the charge +1 the group has parted, so this level includes breaking its bond. At the charge 0 the same atoms were 2.1 eV lower as another defect, in HSE06, which isn't counted."]}}, {"transition": "(0/-1)", "caution": "Some of these results are doubtful; see the notes after them.", "from_the_vacuum_eV": {"HSE06": -4.07, "screened hybrid": -4.11, "r²SCAN+rVV10": -4.11, "rev-vdW-DF2": -4.14, "r²SCAN+rVV10 with spin–orbit coupling": -4.11}, "above_the_valence_band_eV": {"HSE06": 2.05, "screened hybrid": 2.32, "r²SCAN+rVV10": 1.84, "rev-vdW-DF2": 1.79, "r²SCAN+rVV10 with spin–orbit coupling": 1.61}, "below_the_conduction_band_eV": {"HSE06": 0.32, "screened hybrid": 0.61, "r²SCAN+rVV10": 0.13, "rev-vdW-DF2": 0.07, "r²SCAN+rVV10 with spin–orbit coupling": 0.1}, "notes_on_the_results": {"caution": ["At the charge 0 the same atoms were 2.1 eV lower as another defect, in HSE06, which isn't counted. At the charge -1 the same atoms were 0.2 eV lower as another defect, in r²SCAN+rVV10's rough search, which isn't counted."]}}], "agreement_of_the_methods": "HSE06, r²SCAN+rVV10 and rev-vdW-DF2 agree on the sign of the formation energy from the elements, and span 0.20 eV, or 9% of the largest. HSE06, screened hybrid, r²SCAN+rVV10 and rev-vdW-DF2 agree on its charge at mid-gap. From the vacuum, the 4 functionals' (+2/+1) levels span 0.02 eV, or 1% of HSE06's gap. From the vacuum, the 4 functionals' (+1/0) levels span 0.19 eV, or 8% of HSE06's gap. From the vacuum, the 4 functionals' (0/-1) levels span 0.07 eV, or 3% of HSE06's gap.", "states": [{"charge": 2, "method": "HSE06", "net_spin_μB": 0, "structure": "One N lies 0.24 Å inwards and 0.14 Å sideways from a site of S, with 2 H at 1.02 and 1.04 Å and 3 W at 2.20 (×2) and 2.40 Å. One H lies 0.59 Å outwards and 0.74 Å sideways from a site of S, with 1 N at 1.02 Å. One H lies 0.28 Å outwards and 0.77 Å sideways from a site of S, with 1 N at 1.04 Å and 1 W at 2.16 Å. One H lies 0.08 Å from the sheet's middle plane, in a hollow, with 3 W at 1.86 Å.", "Bader_charges_e": ["N -1.33", "H +0.46", "H +0.39", "H -0.37"], "one_electron_levels_in_the_gap_eV": {"HSE06": ["1.74: empty, 60% on W, 29% on S, 8% on H", "2.01: empty, 63% on W, 26% on S, 8% on H", "2.10: empty, 70% on W, 24% on S, 5% on H", "2.34: empty, 50% on W, 42% on S, 6% on H"], "r²SCAN+rVV10 with spin–orbit coupling": ["1.02 (×2): empty", "1.29 (×2): empty", "1.42 (×2): empty", "1.59 (×2): empty"]}, "charge_correction_eV": 3.18, "nearest_atoms": ["N -0.30 0.17 1.31", "H 0.22 -0.14 2.14", "H -1.08 0.63 1.83", "H 1.16 -0.67 -0.08", "W 2.76 -1.59 -0.01", "W 1.14 1.18 -0.01", "W -0.46 -1.58 -0.01", "W -2.01 1.16 -0.05", "S 1.14 -2.53 -1.58", "S 2.76 0.27 -1.58", "S -0.45 0.26 -1.60", "S 1.15 -2.52 1.56", "S 2.75 0.26 1.56", "S -2.00 2.96 1.54", "S -3.57 0.24 1.54", "S -2.00 -2.48 1.56", "S 1.14 2.97 1.56", "W 4.33 1.17 0.00", "W 1.15 -4.34 0.00"]}, {"charge": 1, "method": "HSE06", "net_spin_μB": 1, "structure": "One N lies 0.08 Å inwards and 0.42 Å sideways from a site of S, with 2 H at 1.02 Å and 2 W at 2.17 Å. From it, that site's other neighbours are 1 W at 2.90 Å. One H lies 0.32 Å outwards and 0.52 Å sideways from a site of S, with 1 N at 1.01 Å. One H lies 0.73 Å outwards and 1.03 Å sideways from a site of S, with 1 N at 1.02 Å. One H lies 0.17 Å from the sheet's middle plane, in a hollow, with 3 W at 1.84, 1.89 and 1.94 Å.", "largest_moments_μB": ["W 0.68"], "Bader_charges_e": ["N -1.25", "H +0.40", "H +0.40", "H -0.38"], "one_electron_levels_in_the_gap_eV": {"HSE06": ["0.10: up, filled, 60% on W, 29% on S, 9% on H", "1.71: down, empty, 56% on W, 29% on S, 13% on H"], "r²SCAN+rVV10 with spin–orbit coupling": ["0.07: filled", "1.01: empty", "1.53: empty"]}, "charge_correction_eV": 0.81, "nearest_atoms": ["N -0.54 0.12 1.49", "H 0.29 0.57 1.87", "H -1.08 -0.17 2.30", "H 1.33 -0.52 0.17", "W -0.23 -1.49 0.07", "W 1.51 1.32 -0.18", "W 3.00 -1.50 0.00", "W -1.76 1.21 0.06", "S 3.01 0.39 1.51", "S 1.41 -2.42 1.61", "S -0.21 0.33 -1.54", "S -3.38 0.32 1.58", "S -1.79 -2.45 1.59", "S 1.37 -2.42 -1.52", "S 3.07 0.29 -1.65", "S 1.43 3.03 1.49", "S -1.72 3.05 1.58", "W -3.34 -1.51 0.02"], "next_states_found": [{"higher_by_eV": {"HSE06": 0.07}, "net_spin_μB": 1, "structure": "One N lies 0.68 Å outwards and 0.60 Å sideways from a site of S, with 3 H at 1.02 Å and 1 W at 2.38 Å. From it, that site's other neighbours are 2 W at 3.21 Å. One H lies 1.39 Å outwards and 1.32 Å sideways from a site of S, with 1 N at 1.02 Å. One H lies 0.86 Å outwards and 0.82 Å sideways from a site of S, with 1 N at 1.02 Å. One H lies 0.86 Å outwards and 0.81 Å sideways from a site of S, with 1 N at 1.02 Å."}, {"higher_by_eV": {"HSE06": 0.4}, "net_spin_μB": 1, "structure": "One N lies 0.08 Å inwards and 0.36 Å sideways from a site of S, with 2 H at 1.02 Å and 2 W at 2.19 Å. From it, that site's other neighbours are 1 W at 2.83 Å. One H lies 0.72 Å outwards and 0.98 Å sideways from a site of S, with 1 N at 1.02 Å. One H lies 0.32 Å outwards and 0.57 Å sideways from a site of S, with 1 N at 1.01 Å. One H lies 0.11 Å from the sheet's middle plane, in a hollow, with 3 W at 1.85 Å."}]}, {"charge": 0, "method": "HSE06", "net_spin_μB": 0, "structure": "One N lies 0.74 Å outwards and 0.67 Å sideways from a site of S, with 3 H at 1.02 Å and 1 W at 2.37 Å. From it, that site's other neighbours are 2 W at 3.27 Å. One H lies 0.86 Å outwards and 0.79 Å sideways from a site of S, with 1 N at 1.02 Å. One H lies 1.48 Å outwards and 1.37 Å sideways from a site of S, with 1 N at 1.02 Å. One H lies 0.88 Å outwards and 0.84 Å sideways from a site of S, with 1 N at 1.02 Å.", "Bader_charges_e": ["N -1.12", "H +0.41", "H +0.39", "H +0.41"], "one_electron_levels_in_the_gap_eV": {"HSE06": ["0.39: filled, 61% on W, 30% on S, 6% on H", "2.02: empty, 65% on W, 30% on S"], "r²SCAN+rVV10 with spin–orbit coupling": ["0.19 (×2): filled", "1.34 (×2): empty"]}, "nearest_atoms": ["N 0.00 -0.13 2.32", "H -0.79 0.50 2.43", "H -0.03 -0.82 3.07", "H 0.83 0.45 2.45", "W -0.01 -1.19 0.20", "W 1.50 1.50 -0.08", "W -1.51 1.50 -0.08", "S 3.08 0.60 1.54", "S -3.09 0.59 1.53", "S -1.64 -2.24 1.62", "S 1.63 -2.24 1.63", "S -1.52 3.26 1.52", "S 1.51 3.26 1.52", "S -0.01 0.48 -1.56"], "next_states_found": [{"higher_by_eV": {"HSE06": 0.18}, "net_spin_μB": 0, "structure": "One N lies 0.10 Å outwards and 0.66 Å sideways from a site of S, with 2 H at 1.02 Å and 2 W at 2.17 and 2.23 Å. From it, that site's other neighbours are 1 W at 3.21 Å. One H lies 0.59 Å outwards and 0.30 Å sideways from a site of S, with 1 N at 1.01 Å. One H lies 0.82 Å outwards and 1.36 Å sideways from a site of S, with 1 N at 1.02 Å. One H lies 0.62 Å inwards and 1.03 Å sideways from a site of S, with 2 W at 1.65 and 2.15 Å."}]}, {"charge": -1, "method": "HSE06", "net_spin_μB": 1, "structure": "One N lies 0.80 Å outwards and 0.60 Å sideways from a site of S, with 3 H at 1.02 Å and 1 W at 2.40 Å. From it, that site's other neighbours are 2 W at 3.31 Å. One H lies 0.91 Å outwards and 0.79 Å sideways from a site of S, with 1 N at 1.02 Å. One H lies 1.53 Å outwards and 1.29 Å sideways from a site of S, with 1 N at 1.02 Å. One H lies 0.93 Å outwards and 0.84 Å sideways from a site of S, with 1 N at 1.02 Å.", "largest_moments_μB": ["W 0.40", "W 0.40", "W -0.06"], "Bader_charges_e": ["N -1.12", "H +0.41", "H +0.38", "H +0.41"], "one_electron_levels_in_the_gap_eV": {"HSE06": ["0.52: up, filled, 60% on W, 32% on S, 5% on H", "1.27: up, filled, 66% on W, 30% on S", "0.91: down, filled, 60% on W, 30% on S, 6% on H", "2.32: down, empty, 63% on W, 33% on S"], "r²SCAN+rVV10 with spin–orbit coupling": ["0.35: filled", "0.60: filled", "1.08: filled", "1.60: empty"]}, "charge_correction_eV": 0.72, "nearest_atoms": ["N 0.00 -0.12 2.37", "H -0.79 0.51 2.46", "H -0.04 -0.82 3.11", "H 0.84 0.44 2.49", "W 0.00 -1.17 0.21", "S 3.11 0.51 1.53", "W -1.59 1.38 -0.12", "W 1.58 1.38 -0.12", "S -3.12 0.51 1.53", "S -1.63 -2.28 1.62", "S 1.62 -2.28 1.62", "S -1.55 3.15 1.49", "S 1.54 3.15 1.49", "S 0.00 0.43 -1.59"]}], "lowest_neutral_shapes_of_the_search": [{"method": "r²SCAN+rVV10, roughly, in the small cell", "above_the_lowest_eV": 0.0, "net_spin_μB": 0, "structure": "One N lies 0.76 Å outwards and 0.66 Å sideways from a site of S, with 3 H at 1.02 Å and 1 W at 2.40 Å. From it, that site's other neighbours are 2 W at 3.26 and 3.28 Å. One H lies 0.91 Å outwards and 0.86 Å sideways from a site of S, with 1 N at 1.02 Å. One H lies 1.49 Å outwards and 1.36 Å sideways from a site of S, with 1 N at 1.02 Å. One H lies 0.87 Å outwards and 0.77 Å sideways from a site of S, with 1 N at 1.02 Å."}, {"method": "r²SCAN+rVV10, roughly, in the small cell", "above_the_lowest_eV": 0.14, "net_spin_μB": 0, "structure": "One N lies 0.10 Å outwards and 0.64 Å sideways from a site of S, with 2 H at 1.02 Å and 2 W at 2.18 and 2.25 Å. From it, that site's other neighbours are 1 W at 3.20 Å. One H lies 0.58 Å outwards and 0.33 Å sideways from a site of S, with 1 N at 1.01 Å. One H lies 0.84 Å outwards and 1.33 Å sideways from a site of S, with 1 N at 1.02 Å. One H lies 0.69 Å inwards and 1.04 Å sideways from a site of S, with 2 W at 1.67 and 2.04 Å."}, {"method": "r²SCAN+rVV10, roughly, in the small cell", "above_the_lowest_eV": 0.16, "net_spin_μB": 0, "structure": "One N lies 0.09 Å outwards and 0.69 Å sideways from a site of S, with 2 H at 1.02 Å and 2 W at 2.20 and 2.22 Å. From it, that site's other neighbours are 1 W at 3.27 Å. One H lies 0.66 Å outwards and 0.18 Å sideways from a site of S, with 1 N at 1.01 Å. One H lies 0.78 Å beyond the sheet's outer plane of atoms, leaning from its nearest atom, with 1 N at 1.02 Å. One H lies 0.46 Å inwards and 1.04 Å sideways from a site of S, with 1 W at 1.60 Å."}, {"method": "r²SCAN+rVV10, roughly, in the small cell", "above_the_lowest_eV": 1.79, "net_spin_μB": 0, "structure": "One N lies 0.51 Å inwards and 0.24 Å sideways from a site of S, with 1 H at 1.01 Å and 3 W at 2.06, 2.10 and 2.15 Å. One H lies 0.50 Å outwards and 0.36 Å sideways from a site of S, with 1 N at 1.01 Å. One H lies 0.28 Å beyond the sheet's outer plane of atoms, leaning from its nearest atom, with 1 W at 1.67 Å. One H lies 0.07 Å from the sheet's middle plane, bridging two atoms, with 3 W at 1.78, 1.81 and 2.13 Å."}], "the_same_neutral_atoms_as_another_defect": {"lower_by_eV": {"HSE06": 2.15, "r²SCAN+rVV10": 2.19}, "method": "HSE06", "net_spin_μB": 0, "structure": "One N lies 0.50 Å inwards from a site of S, with 1 H at 1.01 Å and 3 W at 2.09 Å. One H lies 2.92 Å beyond the sheet's outer plane of atoms, in line with a site of S along the normal, with 1 H at 0.75 Å. One H lies 2.77 Å beyond the sheet's outer plane of atoms, leaning from its nearest atom, with 1 H at 0.75 Å. One H lies 0.51 Å outwards from a site of S, with 1 N at 1.01 Å. No covalent bond's length joins the H₂ to the sheet."}, "run_times": ["r²SCAN+rVV10 single point in our DFT code (48 atoms): 13 s on 4 vCPUs (AMD EPYC).", "r²SCAN+rVV10 rough relaxations of the search, up to eight in turn, in our DFT code, 18 runs (51 atoms): 57 to 1,735 s each on 4 vCPUs (AMD EPYC 9755).", "relaxations with a learned potential, and not DFT (51 atoms): 4 s on one shared H100.", "relaxations with the learned potential PET-MAD, and not DFT (51 atoms): 218 s on 16 vCPUs (AMD EPYC).", "r²SCAN+rVV10 single point in our DFT code, 6 runs (108 to 111 atoms): 25 to 121 s each on 16 vCPUs (AMD EPYC, AMD EPYC 9755, Intel Xeon 6975P-C).", "r²SCAN+rVV10 relaxation in our DFT code, 13 runs (111 atoms): 95 to 396 s each on 16 vCPUs (AMD EPYC 9755, Intel Xeon 6975P-C).", "HSE06 single point in our DFT code (108 atoms): 15 s on one H200.", "HSE06 relaxation in our DFT code, 10 runs (111 atoms): 12 to 40 s each on one H100.", "r²SCAN+rVV10 search for a lower electronic state in our DFT code, 5 runs (111 atoms): 266 to 578 s each on 16 vCPUs (AMD EPYC 9755, Intel Xeon 6975P-C).", "HSE06 search for a lower electronic state in our DFT code, 6 runs (111 atoms): 36 to 53 s each on one H100.", "screened hybrid single point in our DFT code (108 atoms): 26 s on one H100.", "screened hybrid single point with a search for a lower electronic state in our DFT code, 4 runs (111 atoms): 39 to 118 s each on one H100.", "rev-vdW-DF2 single point in our DFT code (108 atoms): 22 s on 16 vCPUs (AMD EPYC).", "rev-vdW-DF2 relaxation with a search for a lower electronic state in our DFT code, 4 runs (111 atoms): 96 to 340 s each on 16 vCPUs (AMD EPYC 9755, Intel Xeon 6975P-C).", "r²SCAN+rVV10 spin–orbit single point in our DFT code (108 atoms): 12 s on one H200.", "r²SCAN+rVV10 spin–orbit single point with a search for a lower electronic state in our DFT code, 4 runs (111 atoms): 19 to 38 s each on one H100."]}